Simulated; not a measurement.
{"formula": "NaPO3NH3", "space_group": "P6_3", "property": "point defect", "of": {"defect": "S on N's site"}, "method": {"name": "r²SCAN supercell at one k-point, searched from several starting structures in PBEsol, relaxed in VASP, given its energies by single points in our DFT code, corrected for its size, and set against HSE06's band edges", "program": "VASP 6.6.1 for the supercells' structures, with our DFT code for their energies, our DFT code for the band edges and the permittivity, and pydefect 0.10.1 for the correction", "known_error": "Twenty donors' levels were 0.15 eV from measured ones on average, but the seven deeper than 0.1 eV were 0.4 off and the worst 1.4; formation energies were 0.5 eV off for Schottky and Frenkel pairs, nearly all in halides, and a like calculation of neutral oxygen vacancies was 0.8 eV off. All those tests but the oxygen vacancies' had VASP's energies for the supercells, and not our DFT code's. The cells weren't relaxed again in our DFT code, which would usually change the energies only slightly."}, "notes": ["Charges from +1 to −1 were calculated, in a supercell of 108 atoms whose images lie 9.9 Å apart. There, at one mean-value k-point, away from Γ, VASP relaxed eleven defect structures with PBEsol, and then, with r²SCAN, the best at each charge that the defect held. A relaxation stops, often at its first step in the second functional, once it is predicted to gain under 4 meV more in the first or 8 meV in the second, and that gain is counted. One that runs out of steps may have up to 50 meV left. The size correction (after Kumagai and Oba) uses a static permittivity of 4.4 to 5.6 by axis.", "The remaining notes are on the crystal's structure and ground state.", "The gap in r²SCAN is typically 20 to 30% too narrow, by our tests."], "caution": "Some of these results are doubtful; see the notes after them.", "values": {"host_band_gap_eV": 7.06, "stable_charges": [1, -1], "transition_levels": [{"charges": "+1/-1", "above_valence_band_eV": 4.13, "below_conduction_band_eV": 2.93}], "formation_energy_with_fermi_level_at_valence_band_top_eV": {"+1": -1.61, "-1": 6.65}, "formation_energy_with_fermi_level_in_mid_gap_eV": 1.93, "growth_for_these_energies": {"chemical_potentials_from_elements_at_0_K_eV": {"S": -0.27, "N": -1.03}, "in_equilibrium_with": ["N₂ gas at 1000 K and 1 bar", "solid Na₅P₃O₁₀ from the Materials Project", "solid NaPO₃ from the Materials Project", "solid (NH₄)₄P₂O₇ from the Materials Project", "solid Na₄P₂S₆ from the Materials Project"]}}, "structure": {"cell": {"a": 5.743, "c": 5.995}, "sites": [["Na", "2a", 0, 0, 0], ["P", "2b", "1/3", "2/3", 0.1901], ["O", "6c", 0.1495, 0.3739, 0.2485], ["N", "2b", "1/3", "2/3", 0.8923], ["H", "6c", 0.1549, 0.6473, 0.8314]], "relaxed_in": "r²SCAN", "starting_structure": "a calculated one from the Materials Project"}, "ground_state": {"method": "r²SCAN", "program": "our DFT code", "energy_above_hull_meV_per_atom": 0, "magnetic_order": "none"}, "notes_on_the_results": {"notes": ["Aligned by the mean electrostatic potential, HSE06's valence-band top lies 0.81 eV below r²SCAN's, and its conduction-band bottom 0.35 eV above r²SCAN's, whose gap is 5.90 eV with the supercell's settings. Unless it is said below, a deep level stays put while those edges move, so its depth changes by that edge's shift.", "The formation energies and levels are from single points in our DFT code with r²SCAN, at the same k-point, on the structures that VASP relaxed: the perfect cell's and the defect's at charges of +1, 0 and −1. The elements' energies are our DFT code's too, as the chemical potentials are. The structures, the spins and the orbitals that decide which states count are VASP's. So are r²SCAN's own gap and band edges above.", "The level (+1/−1) takes more than one electron at once (negative U), and there the charge 0 lies 1.55 eV higher.", "At a charge of +1, it has 3 H at 1.78 Å and 1 P at 2.11 Å, where N had 3 H at 1.04 Å and 1 P at 1.79 Å, and 3 H atoms have moved 0.8 Å away from the defect's site. At a charge of −1, it has 1 H at 1.34 Å and 1 P at 2.05 Å, where N had 3 H at 1.04 Å and 1 P at 1.79 Å (of which 2 H are now 2.82 to 3.05 Å away), and lies 1.5 Å off the site, and one O atom has moved 1.4 Å away from the defect's site.", "By these energies the crystal can't form from H₂, N₂ and O₂ at 1000 K and 1 bar (−0.71 eV for H, −1.03 eV for N and −1.10 eV for O), so the growth that needs the least of those gases is taken, whether or not it is the best.", "With the Fermi level at the valence-band top, the formation energy is 4.07 eV at a charge of 0. By these runs that charge is never stable.", "With the Fermi level less than 1.61 eV above the valence-band top, or less than 0.41 eV below the conduction-band bottom, its energy is below zero, so it would form until it had pushed the Fermi level back. The supercell's shape and volume were held, and the strain around this S reaches its images, so the formation energies may be too high or too low.", "Only the nearest neighbours are listed, so longer bonds may be left out. HSE06 often makes so wide a gap too narrow, by a few tenths of an eV or, in the widest, by over 2 eV, so levels may lie further from one edge or both than is given, and one just inside the true gap may be missed. The edges' error also passes into the formation energies of charged states, and of those with a shallow or localised carrier."]}, "run_times": {"this_property": ["Our DFT code, r²SCAN single point (18 atoms, 4×4×4 k-mesh): 7 s on 4 vCPUs (AMD EPYC).", "Our DFT code, HSE06 single point (18 atoms, 4×4×4 k-mesh): 22 s on 16 vCPUs (AMD EPYC).", "Our DFT code, r²SCAN single point with band energies (18 atoms, 5×5×5 k-mesh, bands at 4 k-points): 12 s on 4 vCPUs (AMD EPYC).", "Our DFT code, r²SCAN DFPT Γ-point phonons, permittivity and Born charges with their ground state (18 atoms, 4×4×4 k-mesh, further k-points of its own for the field's response): 21 s on 16 vCPUs (AMD EPYC).", "pydefect, finite-size charge corrections, 10 runs: 2 to 4 s each on 4 vCPUs, summing to 29 s.", "Our DFT code, r²SCAN single point, 4 runs (108 atoms, 1 k-point): from 37 s (charged cell) to 85 s (spin-polarised) on 4 vCPUs (Intel Xeon), summing to 3.5 min.", "Its runs, timed or not, include those on the perfect crystal, and any on an element, but not those behind its hull of competing phases."]}}